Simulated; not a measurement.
{"formula": "CeCoAl", "space_group": "C2/m", "property": "surface energy and work function", "of": {"face": "(0 0 1)", "termination": "Ce, with CoAl at 0.86 Å beneath it as cut"}, "method": {"name": "r²SCAN on a slab", "program": "dft", "known_error": "In our r²SCAN tests, work functions were 0.2 eV too low on average and up to 0.7 (37 faces of 16 crystals), and five elements' mean surface energies within 21% of measurement; compounds' are untested."}, "notes": ["The slab has no spin, so any moment that Ce or Co would take up at the face is left out.", "The surface stress is rough: in our test on one face of a metal, it went from 0.8 to 1.9 N/m with the mesh and the thickness.", "The slab is bare and stoichiometric. A learned potential (PET-OMat) chose its cut and starting positions, from which r²SCAN relaxed it. A reconstruction may have been missed, and no other thickness was tried.", "The remaining notes are on the crystal's structure and ground state.", "r²SCAN leaves the 4f electron of trivalent Ce at the Fermi level, which can make an insulator a metal. A partly filled 4f shell has several states in r²SCAN, and a calculation can end in one that is up to 0.1 eV per atom above the lowest."], "caution": "Some of these results are doubtful; see the notes after them.", "structure": {"cell": {"a": 11.315, "b": 4.468, "c": 4.678, "beta": 110.86}, "sites": [["Ce", "4i", 0.1316, 0, 0.3602], ["Co", "4i", 0.1851, 0, 0.8419], ["Al", "4i", 0.4154, 0, 0.1689]], "relaxed_in": "r²SCAN", "starting_structure": "a calculated one from the Materials Project", "slab": {"atoms": 24, "thickness_A": 17.5, "surface_cell": {"a": 4.47, "b": 6.08, "gamma": 68.5}}}, "values": {"surface_energy_J_per_m2": 1.3, "work_function_eV": 2.52, "tensile_surface_stress_averaged_over_directions_N_per_m": 2.1, "outer_atoms_move_out_from_slab_middle_A": {"Ce": -0.1}}, "ground_state": {"method": "r²SCAN", "program": "dft", "energy_above_hull_meV_per_atom": 0, "magnetic_order": "none"}, "notes_on_the_results": {"notes": ["Those differ slightly, which adds to the error of any difference between the runs, and can by itself fail a check.", "The cut breaks 15.8 Ce–Al (3.31 Å), 11.9 Ce–Ce (3.37 to 3.65 Å), 7.9 Ce–Co (2.11 Å) and 4.0 Al–Al (3.01 Å) bonds per nm², for the two new faces together.", "The remaining notes are on the crystal's structure and ground state.", "Learned potentials relaxed some other structures of this formula and put them higher, and DFT didn't calculate them, so one may still be lower."]}, "run_times": {"this_property": ["The learned potential PET-OMat, first guess at the structure, which DFT may not use (6 atoms): 13 s on 4 vCPUs (AMD EPYC).", "The learned potential PET-OMat, screening and relaxations of candidate slabs, 3 runs (at most 112 atoms): from 50 s (1 face) to 2.6 min (12 faces) on 16 vCPUs, summing to 4.3 min.", "r²SCAN relaxation in a fixed cell (24 atoms, 81 k-points, cell with vacuum, 7 steps): 8.0 min on 16 vCPUs (Intel Xeon).", "r²SCAN relaxation in a fixed cell (18 atoms, 72 k-points, cell with vacuum, 11 steps): 28 s on one H100 GPU.", "r²SCAN single point (24 atoms, 169 k-points, cell with vacuum): 29 s on one H100 GPU.", "r²SCAN single point (6 atoms, 2,535 k-points): 44 s on 16 vCPUs (AMD EPYC).", "r²SCAN single point, 3 runs: from 1.8 min (6 atoms, 2,704 k-points) to 8.1 min (18 atoms, 156 k-points, cell with vacuum) on 4 vCPUs, summing to 13 min.", "r²SCAN relaxation in a fixed cell (24 atoms, 81 k-points, cell with vacuum, 6 steps): 54 s on 16 vCPUs (AMD EPYC).", "r²SCAN single point (24 atoms, 169 k-points, cell with vacuum): 53 s on 16 vCPUs (AMD EPYC).", "Together these used 4.8 vCPU-hours and 57 s of an H100.", "These runs were for 3 cuts of its faces together."]}}